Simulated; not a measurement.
{"formula": "CsAgIn2Br8", "space_group": "P-3", "property": "orbital make-up of the electronic states", "method": {"name": "r²SCAN+rVV10, with Löwdin's projections of the states", "program": "our DFT code", "known_error": "In our tests on 61 crystals, our DFT code and VASP agreed within 0.05 eV on a centre and 1 point on a share nine times in ten, but another choice of orbitals often changes a share by 10 to 60% of itself, and typically moves a centre by 0.1 eV, or by 0.3 for an early metal's d and 0.7 for a metal's p."}, "notes": ["Our DFT code projects the states on free atoms' orbitals, made orthogonal by Löwdin's method, and our own script averages over energy, so counts and shares are approximate.", "A shell's centre is the mean energy of the middle 80% of its filled states, over all its element's atoms, and its marks are the means around their 10% and 90% points. Its count includes its share of the bonds, so a formally empty shell has one too.", "Energies are from the valence-band top, and states are counted down to −12 eV, or −17 for Cs 5p, In 5s, In 5p and Br 4p. A shell may have gaps between its marks, so its centre is a mean and needn't be a level. Weight in a distant band can pull a mark far out, and the centre too.", "The shares of the highest filled and the lowest empty state are means over any states that are degenerate with them. Those within 0.3 eV can differ, since a flatter band nearby can outweigh that state.", "The rest of the states lies in shells that aren't named, such as most elements' outer s, or in no orbital, as between the atoms. Most metals' empty p shells aren't projected on, so their neighbours' counts and shares take in part of that weight.", "The empty d shell of Cs isn't projected on, so the other atoms' shares take in part of that weight.", "These states are calculated without spin–orbit coupling, which would split Br 4p, Cs 5p and In 5p.", "The remaining notes are on the crystal's structure and ground state.", "r²SCAN+rVV10 puts Cu's and Ag's filled d levels too high, so such a compound's gap is typically 1 to 2 eV too narrow, and can close."], "values": {"filled_shells": {"Cs 5p": {"electrons_per_atom": 6.0, "centre_eV": -7.21, "lower_mark_eV": -7.2, "upper_mark_eV": -7.2}, "Ag 4d": {"electrons_per_atom": 9.9, "centre_eV": -1.88, "lower_mark_eV": -3.2, "upper_mark_eV": -0.3}, "In 5s": {"electrons_per_atom": 0.9, "centre_eV": -6.34, "lower_mark_eV": -14.6, "upper_mark_eV": -4.6}, "In 5p": {"electrons_per_atom": 1.5, "centre_eV": null, "lower_mark_eV": null, "upper_mark_eV": -1.9}, "Br 4p": {"electrons_per_atom": 5.4, "centre_eV": -1.97, "lower_mark_eV": -3.8, "upper_mark_eV": -0.8}}, "shares_within_0.3_eV_of_the_valence_band_top_percent": {"Br 4p": 58, "Ag 4d": 38, "In 5p": 1, "the rest": 2}, "shares_within_0.3_eV_of_the_conduction_band_bottom_percent": {"In 5s": 36, "Br 4p": 31, "In 5p": 1, "the rest": 32}, "shares_of_the_highest_filled_state_percent": {"Br 4p": 63, "Ag 4d": 35, "the rest": 1}, "shares_of_the_lowest_empty_state_percent": {"In 5s": 35, "Br 4p": 27, "In 5p": 1, "the rest": 38}}, "structure": {"cell": {"a": 6.893, "c": 9.795}, "sites": [["Cs", "1a", 0, 0, 0], ["Ag", "1b", 0, 0, 0.5], ["In", "2d", "1/3", "2/3", 0.2556], ["Br", "2d", "1/3", "2/3", -0.002], ["Br", "6g", 0.0223, 0.3418, 0.6714]], "relaxed_in": "r²SCAN+rVV10", "starting_structure": "a calculated one from the Alexandria database"}, "ground_state": {"method": "r²SCAN+rVV10", "program": "our DFT code", "energy_above_hull_meV_per_atom": 30, "magnetic_order": "none"}, "notes_on_the_results": {"notes": ["Part of In 5p lies far down, among the s bands, which pull its lower mark down to −14.7 eV, and can pull its centre too, which comes out at −6.14 eV, so neither is given as a value.", "The highest energy at which Cs 5p holds most of the states is −7.15 eV, and the next band begins 1.70 eV above that."]}, "run_times": {"this_property": ["Our DFT code, r²SCAN+rVV10 single point with density of states (12 atoms, 75 k-points, 600-point k-mesh for the density of states): 27 s on 16 vCPUs (Intel Xeon)."]}}